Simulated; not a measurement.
{"formula": "Ba3Ag2Sn3", "space_group": "Cmcm", "property": "relaxed structure and formation energy", "method": {"name": "r²SCAN", "program": "dft", "known_error": "On alloys and other crystals with few anions or none in our tests, it missed measured formation enthalpies by 0.05 eV per atom and volumes by 1.5% on average. Its competing phases and elements may have used any of our builds. Put on one zero, their energies agreed within 0.13 meV per atom in nine of ten, but about one magnetic run in fifty ended in another state."}, "notes": ["The values with spin–orbit coupling rest on a further run, with no atom moved. All the others leave it out.", "The hull is built from a list of measured and predicted phases of these elements, in the same method. Most of those were relaxed by a learned potential and then loosely by DFT, which in a few left the potential's cell as it was.", "In our tests the cohesive energies of 22 transition metals missed by 0.4 eV per atom on average, and a compound carries its elements' errors in proportion.", "The states at the Fermi level are averaged over about 0.1 eV.", "A label such as Ba1 counts that element's sites, in the structure's order.", "The formation energy is relative to bcc Ba, fcc Ag and grey Sn.", "Our list of phases has no other structure of this formula, so none was compared.", "r²SCAN puts grey tin, the reference for Sn, about 0.1 eV per atom too far below white tin, the metal (against the real difference in Mehl et al., arXiv:2010.07168). So a metal's formation energy can be about 0.1 eV too high for each Sn atom, as our fit to measured intermetallics also finds, with a wide scatter. That changes its energy above the hull only where elemental Sn is a competing phase."], "caution": "Some of these results are doubtful; see the notes after them.", "values": {"formation_energy_eV_per_atom": -0.597, "energy_above_hull_meV_per_atom": 52, "cohesive_energy_eV_per_atom": 3.3, "band_gap_eV": 0.0, "states_at_fermi_level_per_eV_per_atom": 0.67, "unenhanced_sommerfeld_coefficient_mJ_per_K2_per_mol_of_atoms": 1.57, "density_g_per_cm3": 6.0, "volume_Å3_per_atom": 34.03, "magnetic_order": "none", "formation_energy_with_spin_orbit_eV_per_atom": -0.6, "band_gap_with_spin_orbit_eV": 0.0, "states_at_fermi_level_with_spin_orbit_per_eV_per_atom": 0.65, "dimensions_of_bonding": 3, "is_polar": false, "nearest_neighbours_Å": {"Sn–Sn": 2.81, "Ag–Sn": 2.87, "Ba–Ag": 3.56, "Ba–Sn": 3.56}, "neighbours": {"Ba1": "4 Ag at 3.56 Å, 5 Sn (4 at 3.57 and 1 at 3.67 Å) and 6 Ba (2 at 4.42 and 4 at 4.52 Å)", "Ba2": "7 Sn at 3.56 to 3.86 Å, 4 Ag (2 at 3.58, 1 at 3.68 and 1 at 3.81 Å) and 3 Ba (1 at 4.42 and 2 at 4.52 Å)", "Ag": "3 Sn (2 at 2.87 and 1 at 2.88 Å) and 6 Ba at 3.56 to 3.81 Å", "Sn1": "2 Ag at 2.88 Å (112° apart) and 7 Ba (2 at 3.57, 1 at 3.67 and 4 at 3.74 Å)", "Sn2": "1 Sn at 2.81 Å, 2 Ag at 2.87 Å and 6 Ba at 3.56 to 3.86 Å"}, "lowest_mixture_of_other_formulas": [{"formula": "BaAgSn", "space_group": "Imm2", "share_of_atoms": 0.75, "formation_energy_eV_per_atom": -0.583, "structure_is_from": "OQMD"}, {"formula": "BaSn", "space_group": "Cmcm", "share_of_atoms": 0.25, "formation_energy_eV_per_atom": -0.846, "structure_is_from": "the Materials Project"}], "energy_above_that_mixture_meV_per_atom": 52}, "structure": {"cell": {"a": 4.938, "b": 12.511, "c": 17.63}, "sites": [["Ba", "4c", 0, 0.0819, 0.25], ["Ba", "8f", 0, 0.3654, 0.1002], ["Ag", "8f", 0, 0.3412, 0.615], ["Sn", "4c", 0, 0.7883, 0.25], ["Sn", "8f", 0, 0.0904, 0.0475]], "relaxed_in": "r²SCAN", "before_relaxation": {"source": "a guess, made by putting other elements into a known structure and scaling its cell", "space_group": "Cmcm", "cell": {"a": 5.08, "b": 12.143, "c": 17.037}, "sites": [["Ba", "4c", 0, 0.1291, 0.25], ["Ba", "8f", 0, 0.4059, 0.1098], ["Ag", "8f", 0, 0.2969, 0.6003], ["Sn", "4c", 0, 0.8345, 0.25], ["Sn", "8f", 0, 0.1148, 0.0375]]}}, "notes_on_the_results": {"notes": ["DFT reaches this structure both by itself and after a learned potential has taken the relaxation's first steps. No distortion of lower symmetry was looked for, except any that an order of spins or orbitals brings, so the crystal may be unstable against one.", "The crystal's relaxation moved far from the starting structure.", "No lower state came from starting with parallel or opposed spins."]}, "run_times": {"relaxation_and_ground_state": ["The learned potential PET-MAD, first guess at the structure, which DFT may not use (16 atoms): 13 s on 4 vCPUs (AMD EPYC).", "r²SCAN single point, 4 runs (16 atoms): from 29 s (54 k-points, light settings) to 64 s (24 k-points, spin-polarised) on 4 vCPUs (Intel Xeon), summing to 3.2 min.", "r²SCAN single point, 8 runs: from 19 s (16 atoms, 54 k-points, spin-polarised, light settings) to 2.2 min (32 atoms, 48 k-points, spin-polarised, light settings) on 16 vCPUs, summing to 6.1 min.", "r²SCAN relaxation, 2 runs (16 atoms): 30 s (96 k-points, 5 steps) and 31 s (40 k-points, 8 steps) on 16 vCPUs (Intel Xeon).", "r²SCAN single point with band energies (16 atoms, 96 k-points, bands at 112 k-points): 50 s on 16 vCPUs (Intel Xeon).", "r²SCAN single point with density of states (16 atoms, 54 k-points, 432-point k-mesh for the density of states): 41 s on 16 vCPUs (Intel Xeon).", "r²SCAN+SOC single point with density of states (16 atoms, 54 k-points, 432-point k-mesh for the density of states): 51 s on 16 vCPUs (AMD EPYC).", "Together these used 2.8 vCPU-hours."]}}